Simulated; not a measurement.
{"formula": "TiAuZn2", "space_group": "F-43m", "property": "relaxed structure and formation energy", "method": {"name": "r²SCAN", "program": "our DFT code", "known_error": "On alloys and other crystals with few anions or none in our tests, it missed measured formation enthalpies by 0.05 eV per atom and volumes by 1.5% on average. Its competing phases and elements may have used any of our builds. Put on one zero, their energies agreed within 0.13 meV per atom in nine of ten, but about one magnetic run in fifty ended in another state."}, "notes": ["A learned potential took the relaxation's first steps, and DFT finished it. No distortion of lower symmetry was looked for, except any that an order of spins or orbitals brings, so the crystal may be unstable against one.", "The values with spin–orbit coupling rest on a further run, with no atom moved. All the others leave it out. In our tests on six compounds, our DFT code and VASP differed by 0.01 eV per atom on average in the coupling's effect on the formation energy.", "The hull is built from a list of measured and predicted phases of these elements, in the same method. Most of those were relaxed by a learned potential and then loosely by DFT, which in a few left the potential's cell as it was.", "In our tests the cohesive energies of 22 transition metals missed by 0.4 eV per atom on average, and a compound carries its elements' errors in proportion.", "The states at the Fermi level are averaged over about 0.1 eV.", "A label such as Zn1 counts that element's sites, in the structure's order.", "The formation energy is relative to ω-Ti (lower in r²SCAN than its usual form), fcc Au and hcp Zn.", "Our list of phases has no other structure of this formula, so none was compared."], "structure": {"cell": {"a": 6.261}, "sites": [["Ti", "4a", 0, 0, 0], ["Au", "4c", 0.25, 0.25, 0.25], ["Zn", "4b", 0.5, 0.5, 0.5], ["Zn", "4d", 0.75, 0.75, 0.75]], "relaxed_in": "r²SCAN", "before_relaxation": {"source": "a calculated one from the Open Quantum Materials Database", "space_group": "F-43m", "cell": {"a": 6.308}, "sites": [["Ti", "4a", 0, 0, 0], ["Au", "4c", 0.25, 0.25, 0.25], ["Zn", "4b", 0.5, 0.5, 0.5], ["Zn", "4d", 0.75, 0.75, 0.75]]}}, "values": {"formation_energy_eV_per_atom": -0.279, "energy_above_hull_meV_per_atom": 46, "cohesive_energy_eV_per_atom": 3.04, "band_gap_eV": 0.0, "states_at_fermi_level_per_eV_per_atom": 0.47, "unenhanced_sommerfeld_coefficient_mJ_per_K2_per_mol_of_atoms": 1.1, "density_g_per_cm3": 10.16, "volume_Å3_per_atom": 15.34, "magnetic_order": "none", "formation_energy_with_spin_orbit_eV_per_atom": -0.3, "band_gap_with_spin_orbit_eV": 0.0, "states_at_fermi_level_with_spin_orbit_per_eV_per_atom": 0.45, "dimensions_of_bonding": 3, "is_polar": false, "nearest_neighbours_Å": {"Au–Zn": 2.71, "Ti–Au": 2.71, "Ti–Zn": 2.71}, "neighbours": {"Ti": "10 Zn (4 at 2.71 and 6 at 3.13 Å) and 4 Au at 2.71 Å", "Au": "4 Ti at 2.71 Å and 10 Zn (4 at 2.71 and 6 at 3.13 Å)", "Zn1": "4 Au at 2.71 Å, 4 Zn at 2.71 Å and 6 Ti at 3.13 Å", "Zn2": "4 Ti at 2.71 Å, 4 Zn at 2.71 Å and 6 Au at 3.13 Å"}, "lowest_mixture_of_other_formulas": [{"formula": "TiAuZn", "space_group": "P6_3/mmc", "share_of_atoms": 0.562, "formation_energy_eV_per_atom": -0.401, "structure_is_by_analogy": true}, {"formula": "AuZn3", "space_group": "Pm-3n", "share_of_atoms": 0.25, "formation_energy_eV_per_atom": -0.18, "structure_is_from": "the Materials Project"}, {"formula": "TiZn2", "space_group": "P6_3/mmc", "share_of_atoms": 0.188, "formation_energy_eV_per_atom": -0.29, "structure_is_from": "the Materials Project"}], "energy_above_that_mixture_meV_per_atom": 46}, "notes_on_the_results": {"notes": ["No lower state came from starting with parallel or opposed spins. The first, coarse run had moments, which died in the relaxation."]}, "run_times": {"relaxation_and_ground_state": ["The learned potential PET-MAD, first guess at the structure, which DFT may not use (4 atoms): 11 s on 4 vCPUs (AMD EPYC).", "Our DFT code, r²SCAN single point, 7 runs: from 6 s (4 atoms, 5×5×5 k-mesh, spin-polarised) to 20 s (8 atoms, 256 k-points, spin-polarised, light settings) on 4 vCPUs (AMD EPYC), summing to 70 s.", "Our DFT code, r²SCAN relaxation, 3 runs (4 atoms, 4 steps): from 10 s (9×9×9 k-mesh, spin-polarised) to 20 s (15×15×15 k-mesh) on 4 vCPUs (AMD EPYC), summing to 44 s.", "Our DFT code, r²SCAN single point with band energies (4 atoms, 9×9×9 k-mesh, bands at 132 k-points): 9 s on 4 vCPUs (AMD EPYC).", "Our DFT code, r²SCAN single point with density of states (4 atoms, 13×13×13 k-mesh): 12 s on 4 vCPUs (AMD EPYC).", "Our DFT code, r²SCAN+SOC single point with density of states (4 atoms, 13×13×13 k-mesh): 10 s on 16 vCPUs (AMD EPYC).", "Together these used 12 vCPU-minutes."]}}